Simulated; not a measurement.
{"material": "amorphous SiO₂/largely crystalline HfO₂ with an oxide layer of 75% Gd and 25% In", "family": "dipole layers between amorphous silica and largely crystalline hafnia", "design": {"dopant": "Gd", "codopant": "In", "share": 25}, "added_cations_1e14_per_cm2": {"Gd": 5.44, "In": 1.81}, "method": "Learned potentials made this structure. NEP89 quenched the two films, and PET-MAD relaxed them, and then, with every mass set to 25 u, melted the middle of the stack at 5000 K, held it at 3200 K for 4.5 ps, cooled it to 1400 K in 9 ps and then to 100 K, and relaxed it. r²SCAN in VASP at 420 eV (PAW, Γ point, dipole correction) then relaxed it for up to 12 steps, towards 0.12 eV/Å. Atoms tagged 0 stayed where the potentials put them, and those tagged 2 moved as one body. A threshold shift is the vacuum step of a blank, which is the same stack with a layer of HfO₂, less this stack's. The learned potential is poor for open 4f shells, so it melted Y in place of Gd, and only the DFT relaxation tells the two apart. There Gd is trivalent, with its 4f electrons held in the core, so their levels are left out of the gap. Our DFT code has no PAW file of Eu, Gd or Yb with 4f in the core, so VASP calculated these cells. The undoped ones are our DFT code's.", "check_against_measurements": "This method missed its check: for six elements, differences between mean shifts were 0.32 V off, where 0.25 was allowed and predicting no change gives 0.44. That supports a large change's direction, and not its size. The other quantities are unchecked. Measured with Gd alone, in other stacks: about −0.35 V from a cap of unknown dose, though +0.11 V without the gate's silicon overlayer (Caraveo-Frescas et al., Applied Physics Letters, 2012). No measured shift was compared for In.", "limits": "There is no silicon channel, gate metal or fixed charge, and the layer was put at the interface by hand. The potentials have no explicit long-range electrostatics. PET-MAD's energies favour large dipoles more than r²SCAN's do, so it probably exaggerates differences between layers. The slab's free faces can set its gap. The melt's height is fixed by an assumed volume for each oxide, which the added thickness mostly repeats.", "note": "This is one small glass. Its step scatters from glass to glass by 0.6 to 1.2 V, depending on the layer, so only the mean of many is a prediction. A state's shares are of its weight inside VASP's PAW spheres, and another division would give other shares.", "zero_of_the_shifts": "The blank only adds HfO₂ to HfO₂, which should shift nothing, yet its vacuum step lies 0.26 ± 0.05 V from that of the stack with no layer, for an unknown cause. So the zero of these shifts is unsure by about that much, and those from the blank were mostly more negative than the measured ones.", "threshold_shift_of_all_cells_V": {"mean": -0.324, "standard_error": 0.075, "cells": 127, "mean_from_the_stack_with_no_layer": -0.064}, "r2SCAN": {"vacuum_step_hafnia_less_silica_eV": -1.296, "slab_gap_eV": 3.94, "highest_filled_state_shares": {"O": 0.93, "Si": 0.0, "Hf": 0.07, "Gd": 0.0, "In": 0.0}, "lowest_empty_state_shares": {"O": 0.24, "Si": 0.0, "Hf": 0.39, "Gd": 0.26, "In": 0.1}, "threshold_shift_V": 0.205, "largest_force_left_eV_per_angstrom": 0.702, "dopants": {"Gd": {"effective_coordination_number": 5.41, "oxygen_bond_angstrom": 2.286, "share_of_its_oxygens_on_Si": 0.33, "share_of_its_oxygens_on_Hf": 0.74}, "In": {"effective_coordination_number": 4.53, "oxygen_bond_angstrom": 2.13, "share_of_its_oxygens_on_Si": 0.12, "share_of_its_oxygens_on_Hf": 0.75}}, "Si_O_Si_bridges": 43, "oxygens_on_one_Si": 10, "O_O_bonds": 0}, "structure_from_the_learned_potentials": {"cell_angstrom": [10.5, 10.5, 29.0], "elements": "O O O Si O O Si Si O O O O O O Si O O Si Si O O O Si O O Si Si Si Si O O O Si Si O O O O O O O O O Si O Si O O O O O O Si Si Si O Si O Si O Si O O Si O Si Si O O O O O O O Hf Hf O O O Hf O O O Hf O Hf Hf O O O O Hf O Hf O O Hf O Hf O Hf O O Hf O Hf O O O O O O Hf O O O O Hf Hf Hf O O O O O Hf O Hf O O O Hf Hf Hf O O Hf O Hf O O O O O Gd O O O O O In Gd O O O Gd In Gd O O Gd O Gd O", "tags": "01010100010011000111100111110000001010000111001100110011100000001111001121211112211112222111111121111222212212222111221122211112121121122122112111111111111111111111", "positions_angstrom": [[1.491, 1.993, 8.719], [2.25, 4.177, 10.145], [9.067, 2.102, 5.213], [6.65, 8.982, 10.657], [9.126, 8.83, 7.37], [2.672, 5.625, 12.324], [10.117, 4.784, 8.094], [3.852, 3.66, 6.382], [1.049, 8.034, 7.437], [5.265, 8.713, 9.89], [8.272, 7.332, 5.37], [5.706, 0.946, 7.94], [7.363, 2.096, 9.732], [0.348, 10.134, 8.937], [5.2, 6.271, 6.996], [8.322, 10.027, 5.175], [3.523, 3.583, 7.942], [0.686, 0.978, 9.753], [2.045, 4.257, 11.754], [0.466, 4.212, 12.088], [7.612, 7.683, 10.616], [2.605, 4.09, 5.47], [10.39, 8.672, 8.373], [1.67, 0.745, 11.047], [9.4, 6.26, 11.731], [5.328, 2.68, 15.699], [8.392, 2.142, 11.001], [9.704, 4.758, 11.242], [1.323, 4.971, 5.844], [8.034, 4.657, 5.567], [4.728, 7.453, 5.99], [4.507, 6.543, 8.444], [7.152, 0.854, 8.691], [3.943, 8.838, 6.286], [3.135, 7.453, 10.384], [4.949, 4.838, 6.292], [10.062, 4.756, 9.668], [9.481, 3.463, 7.39], [6.614, 1.457, 5.494], [8.233, 0.871, 7.472], [0.058, 4.29, 5.104], [7.352, 10.097, 9.687], [2.764, 7.701, 15.487], [4.068, 7.936, 9.148], [1.112, 4.947, 7.472], [1.286, 8.006, 5.825], [9.843, 1.606, 10.439], [3.711, 2.062, 10.131], [4.82, 10.1, 5.86], [6.773, 6.34, 7.258], [8.496, 3.709, 11.452], [10.085, 7.752, 9.654], [9.26, 3.594, 5.773], [5.319, 1.043, 6.35], [2.742, 2.966, 9.179], [2.355, 8.267, 12.667], [3.042, 1.516, 11.527], [9.29, 6.03, 7.455], [9.034, 8.709, 5.746], [0.013, 8.662, 5.096], [8.076, 6.075, 6.374], [2.578, 8.879, 5.436], [1.52, 6.485, 5.347], [8.101, 0.973, 5.849], [4.731, 7.082, 12.733], [3.291, 7.133, 11.999], [9.2, 7.721, 11.022], [9.502, 8.954, 11.986], [3.565, 8.89, 7.865], [4.25, 2.17, 5.954], [6.501, 9.358, 12.246], [7.965, 1.307, 12.334], [6.893, 5.398, 23.197], [2.326, 3.464, 19.8], [4.181, 5.635, 23.297], [1.59, 6.983, 18.568], [2.673, 2.061, 17.484], [0.555, 10.33, 19.893], [3.189, 8.19, 18.199], [4.297, 1.732, 23.336], [8.205, 0.283, 23.339], [8.342, 10.116, 15.3], [5.246, 3.698, 19.81], [6.796, 3.738, 18.372], [1.071, 0.705, 14.154], [6.962, 7.325, 22.511], [1.398, 3.591, 21.728], [5.259, 7.348, 23.73], [10.478, 3.515, 23.316], [0.364, 8.521, 17.747], [3.866, 10.457, 18.31], [6.701, 6.914, 17.526], [10.034, 3.541, 19.172], [1.274, 3.629, 17.971], [8.369, 1.276, 20.949], [0.177, 7.241, 20.083], [9.555, 9.105, 23.132], [3.363, 9.64, 21.071], [4.264, 5.54, 19.462], [8.341, 7.447, 18.799], [9.508, 1.594, 19.21], [8.021, 8.083, 23.904], [8.308, 6.208, 21.366], [9.171, 5.134, 22.891], [5.688, 1.981, 21.904], [4.836, 9.151, 19.55], [2.711, 2.141, 22.255], [4.891, 5.422, 21.482], [6.021, 9.117, 17.628], [2.326, 5.047, 22.734], [2.975, 0.024, 23.496], [8.48, 9.038, 21.422], [6.383, 3.903, 21.749], [5.45, 5.246, 17.77], [0.291, 5.554, 18.032], [7.989, 5.212, 17.826], [10.254, 6.794, 23.377], [4.17, 8.962, 22.966], [4.208, 8.949, 16.46], [1.862, 9.119, 14.329], [4.628, 3.682, 23.811], [5.489, 0.042, 23.457], [8.016, 3.322, 22.795], [5.86, 0.316, 19.957], [5.462, 7.173, 19.376], [9.237, 5.514, 19.498], [2.827, 5.373, 17.914], [9.382, 1.827, 22.673], [7.671, 4.104, 20.183], [0.203, 0.377, 23.284], [2.61, 6.518, 20.315], [2.219, 1.881, 15.411], [6.825, 0.142, 21.831], [9.5, 8.859, 19.616], [8.781, 10.2, 18.332], [2.874, 7.375, 23.192], [1.684, 0.245, 21.763], [7.873, 2.066, 18.068], [1.29, 6.852, 21.985], [5.795, 8.796, 21.563], [0.354, 1.889, 21.197], [0.041, 5.092, 21.303], [0.832, 8.821, 22.1], [5.259, 9.574, 14.82], [6.242, 7.818, 14.025], [7.763, 7.338, 15.84], [1.796, 3.798, 15.853], [5.197, 4.202, 15.248], [4.03, 0.624, 12.361], [5.368, 2.508, 17.347], [7.25, 0.4, 16.908], [1.68, 10.411, 17.962], [4.108, 1.887, 14.93], [2.615, 10.259, 15.947], [2.665, 2.888, 12.413], [3.621, 5.546, 15.828], [9.368, 8.507, 16.26], [9.525, 10.494, 13.429], [5.193, 7.149, 16.023], [0.312, 1.671, 17.622], [4.156, 1.933, 19.104], [0.028, 8.654, 14.58], [5.862, 0.664, 13.387], [6.614, 1.772, 15.275]]}, "structure_after_r2SCAN": {"cell_angstrom": [10.5, 10.5, 29.0], "elements": "O O O Si O O Si Si O O O O O O Si O O Si Si O O O Si O O Si Si Si Si O O O Si Si O O O O O O O O O Si O Si O O O O O O Si Si Si O Si O Si O Si O O Si O Si Si O O O O O O O Hf Hf O O O Hf O O O Hf O Hf Hf O O O O Hf O Hf O O Hf O Hf O Hf O O Hf O Hf O O O O O O Hf O O O O Hf Hf Hf O O O O O Hf O Hf O O O Hf Hf Hf O O Hf O Hf O O O O O Gd O O O O O In Gd O O O Gd In Gd O O Gd O Gd O", "tags": "01010100010011000111100111110000001010000111001100110011100000001111001121211112211112222111111121111222212212222111221122211112121121122122112111111111111111111111", "positions_angstrom": [[1.491, 1.993, 8.719], [2.281, 4.156, 10.161], [9.067, 2.102, 5.213], [6.653, 9.014, 10.526], [9.126, 8.83, 7.37], [2.675, 5.635, 12.336], [10.117, 4.784, 8.094], [3.852, 3.66, 6.382], [1.049, 8.034, 7.437], [5.296, 8.739, 9.738], [8.272, 7.332, 5.37], [5.706, 0.946, 7.94], [7.229, 2.14, 9.684], [0.312, 10.16, 8.895], [5.2, 6.271, 6.996], [8.322, 10.027, 5.175], [3.523, 3.583, 7.942], [0.57, 1.03, 9.668], [2.007, 4.299, 11.748], [0.425, 4.249, 12.061], [7.57, 7.683, 10.67], [2.605, 4.09, 5.47], [10.39, 8.672, 8.373], [1.411, 0.803, 11.065], [9.414, 6.334, 11.751], [5.686, 3.105, 15.224], [8.329, 2.282, 10.875], [9.68, 4.846, 11.22], [1.323, 4.971, 5.844], [8.034, 4.657, 5.567], [4.728, 7.453, 5.99], [4.507, 6.543, 8.444], [7.152, 0.854, 8.691], [3.943, 8.838, 6.286], [3.179, 7.409, 10.34], [4.949, 4.838, 6.292], [10.105, 4.825, 9.665], [9.481, 3.463, 7.39], [6.614, 1.457, 5.494], [8.233, 0.871, 7.472], [0.058, 4.29, 5.104], [7.455, 10.068, 9.59], [2.991, 8.183, 15.104], [4.069, 7.934, 9.11], [1.112, 4.947, 7.472], [1.286, 8.006, 5.825], [9.734, 1.762, 10.213], [3.61, 1.973, 10.234], [4.82, 10.1, 5.86], [6.773, 6.34, 7.258], [8.428, 3.841, 11.332], [10.059, 7.798, 9.676], [9.26, 3.594, 5.773], [5.319, 1.043, 6.35], [2.755, 2.94, 9.189], [2.233, 8.304, 12.438], [2.807, 1.47, 11.586], [9.29, 6.03, 7.455], [9.034, 8.709, 5.746], [0.013, 8.662, 5.096], [8.076, 6.075, 6.374], [2.578, 8.879, 5.436], [1.52, 6.485, 5.347], [8.101, 0.973, 5.849], [4.621, 7.131, 12.812], [3.243, 7.169, 11.957], [9.176, 7.788, 11.045], [9.381, 9.048, 11.981], [3.565, 8.89, 7.865], [4.25, 2.17, 5.954], [6.355, 9.559, 12.004], [7.957, 1.429, 12.179], [7.123, 5.765, 22.647], [2.544, 3.852, 19.241], [4.411, 6.002, 22.747], [1.891, 7.337, 18.039], [2.924, 2.494, 16.875], [0.882, 10.726, 19.368], [3.59, 8.412, 17.791], [4.527, 2.099, 22.786], [8.435, 0.65, 22.789], [8.546, 10.314, 15.069], [5.488, 4.067, 19.305], [7.039, 4.122, 17.902], [1.171, 1.116, 13.897], [7.192, 7.692, 21.96], [1.628, 3.958, 21.178], [5.489, 7.715, 23.18], [10.708, 3.882, 22.766], [0.679, 8.871, 17.308], [4.013, 10.756, 17.806], [6.924, 7.266, 17.078], [10.31, 3.986, 18.635], [1.537, 4.057, 17.397], [8.6, 1.643, 20.422], [0.434, 7.582, 19.56], [9.785, 9.472, 22.582], [3.595, 9.995, 20.561], [4.512, 5.918, 18.92], [8.704, 7.919, 18.136], [9.772, 2.043, 18.738], [8.251, 8.45, 23.353], [8.538, 6.575, 20.816], [9.401, 5.502, 22.341], [5.918, 2.348, 21.353], [5.07, 9.477, 19.064], [2.941, 2.508, 21.705], [5.121, 5.789, 20.932], [6.273, 9.455, 17.227], [2.556, 5.414, 22.184], [3.205, 0.391, 22.946], [8.71, 9.406, 20.872], [6.613, 4.27, 21.199], [5.733, 5.611, 17.318], [0.542, 5.97, 17.462], [8.234, 5.605, 17.392], [10.484, 7.162, 22.826], [4.4, 9.329, 22.416], [4.432, 9.329, 16.069], [2.154, 9.57, 13.89], [4.858, 4.049, 23.261], [5.719, 0.41, 22.907], [8.246, 3.689, 22.245], [6.084, 0.675, 19.41], [5.782, 7.512, 18.945], [9.526, 5.892, 18.97], [3.084, 5.734, 17.325], [9.612, 2.194, 22.123], [7.942, 4.439, 19.684], [0.433, 0.744, 22.734], [2.832, 6.831, 19.795], [2.531, 2.335, 14.814], [7.055, 0.509, 21.281], [9.833, 9.254, 19.132], [9.14, 10.66, 17.92], [3.104, 7.742, 22.642], [1.914, 0.612, 21.213], [8.15, 2.475, 17.578], [1.52, 7.219, 21.435], [6.025, 9.163, 21.013], [0.568, 2.278, 20.645], [0.272, 5.454, 20.775], [1.062, 9.188, 21.549], [5.625, 9.873, 14.536], [6.5, 8.007, 13.711], [7.998, 7.529, 15.352], [2.04, 4.215, 15.257], [5.604, 4.635, 14.781], [3.564, 0.462, 12.56], [5.621, 2.894, 16.865], [7.48, 0.725, 16.58], [1.796, 10.854, 17.286], [4.464, 2.372, 14.388], [3.03, 10.727, 15.382], [2.58, 2.909, 12.448], [3.828, 5.963, 15.06], [9.61, 8.655, 15.907], [9.66, 10.787, 13.278], [5.405, 7.507, 15.646], [0.541, 2.15, 17.129], [4.333, 2.288, 18.605], [0.362, 9.108, 14.357], [5.836, 0.943, 13.105], [6.908, 2.084, 14.843]]}, "run_times": ["melt and quench of 2 cells with the learned potential PET-MAD, 64 runs (164 atoms): 2,525 to 8,018 s each on 4 vCPUs (AMD EPYC, Intel Xeon).", "r²SCAN relaxation in VASP, 128 runs (164 atoms): 1,011 to 12,956 s each on 16 vCPUs (AMD EPYC, Intel Xeon).", "HSE06 single point in VASP, 4 runs (164 atoms): 1,352 to 2,880 s each on 16 vCPUs (AMD EPYC)."]}